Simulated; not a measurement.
{"material": "amorphous Zn₄₆In₃₁Al₂₃ oxide", "family": "amorphous oxide semiconductors", "design": {"base": "Zn", "second": "Al", "second_percent": 23, "third": "In", "third_percent": 31, "fourth": null, "fourth_percent": 0}, "nominal_atomic_percent": {"Al": 10.13, "In": 13.66, "O": 55.95, "Zn": 20.26}, "method": "One cell of this glass, which learned potentials quenched from the melt and DFT then relaxed. One cell's values scatter about the glass's. Springs kept the hot anions from pairing. So fast a quench leaves more disorder than a real glass has, and the composition may really crystallise or unmix. VASP then calculated the cells in r²SCAN+rVV10 at one k-point, without spin. A cell counts as relaxed if no force is over 0.15 eV/Å. A learned potential proposes how the ions follow a strain or a field, and directions in which it slides are pinned. That can leave one cell's modulus a fifth too high. The moduli are Voigt's averages, an upper bound. Neighbours are counted within 1.32 times the cation's usual distance to its three nearest anions, and their means are over the cations. The mean bond length averages each kind of bond's median. The formation energy is from the elements' crystals and molecules, whose runs had their own cutoff and k-meshes, with no correction. The electrons' responses are plain r²SCAN's. ε∞ is from our DFT code, by perturbation theory on a 3×3×3 mesh, with the cells as VASP had relaxed them. The ions' part of κ is VASP's, with Born charges from a finite field at one k-point. The spectrum is VASP's, of independent electrons on a 3×3×3 mesh, with the empty bands raised by HSE06's shift. Tauc's line is fitted where α is 30,000 to 200,000 per cm, and no gap is given where it ends well below the cells' lowest transitions. The index is at 633 nm, from our DFT code's ε∞, with that spectrum's dispersion.", "check_against_measurements": {"summary": "Against measurements on dense films and bulk glasses of oxides and oxynitrides, this method's mean error, and its root-mean-square error in a change, were: density 1% low and 5% (45 cases); Young's modulus 18% low and 21% (29 cases); index 1% high and 3% (34 cases); dielectric constant κ 3% low and 37% (76 cases); Tauc gap 13% low and 23% (31 cases, and 1 with no value). Over amorphous materials of all sorts, they were 1% high and 2% for 50 bond lengths, and 1% high and 13% for 53 coordination numbers. No formation energy or thermal conductivity was compared. Those cases had ε∞ from VASP's finite field at one k-point, so the index and κ with our DFT code's ε∞ haven't been compared with measurements.", "properties": {"density": {"bar": "met", "least_change_taken_as_resolved": "12%"}, "Young's modulus": {"bar": "missed, with an error in a change of 21% (23% among films), against a bar of 11% and 64% for predicting no change", "least_change_taken_as_resolved": "26%"}, "refractive index": {"bar": "missed, with an error in a change of 4.1% among films, against a bar of 3.5% and 19% for predicting no change", "least_change_taken_as_resolved": "7%"}, "dielectric constant κ": {"bar": "missed, with an error in a change of 37% (45% among films), against a bar of 15% and 90% for predicting no change", "least_change_taken_as_resolved": "57%"}, "mean bond length": {"bar": "missed, with an error in a change of 2.7% among films, against a bar of 2% and 22% for predicting no change", "least_change_taken_as_resolved": "4%"}, "mean coordination number": {"bar": "missed, with an error in a change of 13% (15% among films), against a bar of 10% and 69% for predicting no change", "least_change_taken_as_resolved": "17%"}}}, "atoms_in_the_cell": {"Al": 11, "In": 13, "O": 56, "Zn": 20}, "density_g_per_cm3": 5.456, "youngs_modulus_gpa": 107.98, "mean_coordination": 4.659, "mean_bond_length_angstrom": 2.006, "formation_energy_ev_per_atom": -2.058, "static_dielectric_constant": 13.392, "refractive_index": 2.027, "bulk_modulus_gpa": 107.053, "shear_modulus_gpa": 40.536, "electronic_dielectric_constant": 3.922, "hse06_gap_between_levels_at_gamma_ev": 2.629, "failures": [], "structure_from_the_learned_potential": {"cubic_cell_side_angstrom": 10.677, "positions_angstrom": {"Al": [[9.871, 5.384, 4.986], [2.577, 0.704, 0.165], [10.394, 4.498, 2.374], [5.812, 1.44, 4.117], [9.879, 0.003, 7.389], [5.15, 10.306, 1.719], [2.109, 3.89, 1.139], [1.576, 7.43, 5.39], [6.636, 7.53, 0.487], [1.346, 10.544, 5.261], [6.794, 0.616, 6.929]], "In": [[7.855, 4.887, 0.298], [10.476, 0.023, 1.845], [4.355, 6.072, 6.042], [6.578, 4.783, 3.11], [0.856, 5.619, 9.869], [2.803, 7.661, 8.413], [7.813, 2.065, 2.05], [9.777, 8.343, 10.048], [10.269, 2.259, 10.165], [0.384, 2.986, 7.007], [7.01, 3.833, 5.849], [4.58, 9.503, 5.711], [8.658, 5.412, 8.05]], "O": [[3.356, 10.25, 1.281], [10.194, 6.199, 3.31], [9.469, 4.214, 6.461], [0.093, 3.929, 4.102], [0.376, 1.349, 5.673], [4.488, 9.567, 3.545], [1.042, 3.788, 8.901], [7.273, 1.228, 8.555], [2.682, 4.077, 2.811], [1.404, 0.595, 3.358], [2.664, 6.149, 4.679], [6.223, 0.745, 2.553], [8.804, 3.693, 9.582], [5.287, 6.259, 2.544], [8.709, 4.045, 2.113], [8.484, 0.212, 6.348], [1.166, 7.672, 9.627], [3.122, 0.511, 9.186], [2.964, 8.032, 6.432], [0.743, 5.438, 1.252], [9.486, 6.272, 9.782], [3.632, 5.746, 7.993], [7.053, 2.751, 4.03], [7.75, 8.484, 3.928], [6.356, 3.484, 1.233], [2.436, 3.41, 6.421], [8.03, 5.482, 4.711], [9.195, 9.737, 8.694], [4.652, 3.317, 9.287], [5.556, 7.644, 5.414], [0.258, 6.438, 5.932], [7.764, 6.633, 1.523], [8.876, 1.004, 0.584], [6.263, 6.118, 10.171], [0.654, 9.795, 6.838], [6.264, 0.124, 5.198], [5.766, 2.135, 6.603], [5.595, 0.467, 0.102], [2.632, 7.569, 2.095], [0.856, 0.505, 0.152], [8.123, 7.26, 7.248], [5.85, 9.829, 7.571], [1.335, 8.906, 4.419], [0.474, 3.042, 1.373], [6.787, 4.605, 7.718], [5.592, 8.618, 1.385], [4.177, 1.948, 4.146], [10.178, 8.634, 1.472], [2.976, 0.233, 6.076], [9.154, 0.795, 3.306], [4.267, 8.381, 9.606], [5.298, 4.647, 4.944], [10.657, 1.366, 8.277], [2.872, 4.982, 10.604], [7.545, 8.713, 10.217], [3.06, 2.269, 0.902]], "Zn": [[2.804, 1.933, 2.898], [2.074, 4.273, 4.674], [8.886, 7.535, 2.744], [7.502, 7.269, 5.484], [3.843, 2.073, 6.047], [0.781, 7.213, 2.109], [3.657, 8.186, 0.672], [2.639, 9.382, 3.026], [4.852, 10.238, 9.209], [5.753, 7.989, 3.366], [7.585, 0.102, 10.078], [6.379, 2.891, 8.53], [10.452, 2.022, 4.028], [7.402, 8.692, 8.209], [1.873, 0.113, 7.906], [8.116, 10.27, 4.529], [4.659, 5.268, 9.784], [2.988, 3.836, 8.392], [5.012, 2.4, 0.302], [3.472, 5.913, 2.85]]}}, "structure_relaxed_by_dft": {"cubic_cell_side_angstrom": 10.671, "positions_angstrom": {"Al": [[9.864, 5.383, 4.981], [2.575, 0.697, 0.156], [10.389, 4.496, 2.373], [5.811, 1.436, 4.111], [9.867, 10.667, 7.391], [5.151, 10.296, 1.722], [2.108, 3.884, 1.135], [1.571, 7.427, 5.395], [6.634, 7.523, 0.493], [1.342, 10.54, 5.245], [6.793, 0.617, 6.926]], "In": [[7.852, 4.879, 0.288], [10.476, 0.022, 1.846], [4.357, 6.055, 6.046], [6.592, 4.797, 3.106], [0.849, 5.617, 9.864], [2.803, 7.67, 8.406], [7.806, 2.063, 2.04], [9.779, 8.34, 10.042], [10.273, 2.251, 10.152], [0.387, 2.989, 7.002], [7.016, 3.824, 5.846], [4.576, 9.495, 5.71], [8.648, 5.408, 8.044]], "O": [[3.361, 10.247, 1.277], [10.189, 6.197, 3.311], [9.456, 4.206, 6.452], [0.089, 3.933, 4.101], [0.409, 1.373, 5.656], [4.489, 9.561, 3.545], [1.03, 3.781, 8.899], [7.273, 1.229, 8.549], [2.672, 4.071, 2.808], [1.4, 0.571, 3.348], [2.659, 6.144, 4.689], [6.238, 0.728, 2.558], [8.801, 3.681, 9.567], [5.283, 6.256, 2.547], [8.703, 4.04, 2.11], [8.484, 0.232, 6.341], [1.165, 7.666, 9.621], [3.124, 0.517, 9.172], [2.957, 8.037, 6.428], [0.742, 5.429, 1.249], [9.475, 6.266, 9.782], [3.621, 5.75, 7.995], [7.056, 2.743, 4.027], [7.739, 8.486, 3.926], [6.346, 3.492, 1.234], [2.445, 3.412, 6.428], [8.029, 5.484, 4.711], [9.184, 9.737, 8.698], [4.647, 3.317, 9.285], [5.553, 7.637, 5.426], [0.253, 6.432, 5.941], [7.747, 6.611, 1.537], [8.879, 1.004, 0.583], [6.266, 6.121, 10.156], [0.641, 9.791, 6.817], [6.257, 0.123, 5.2], [5.77, 2.136, 6.598], [5.599, 0.475, 0.113], [2.634, 7.567, 2.096], [0.855, 0.494, 0.148], [8.132, 7.262, 7.252], [5.85, 9.823, 7.568], [1.326, 8.893, 4.412], [0.471, 3.034, 1.368], [6.774, 4.612, 7.71], [5.59, 8.614, 1.379], [4.175, 1.946, 4.127], [10.175, 8.626, 1.478], [2.974, 0.231, 6.068], [9.147, 0.791, 3.296], [4.263, 8.386, 9.597], [5.304, 4.638, 4.938], [10.67, 1.355, 8.266], [2.865, 4.974, 10.591], [7.551, 8.702, 10.224], [3.048, 2.264, 0.895]], "Zn": [[2.789, 1.911, 2.892], [2.08, 4.259, 4.673], [8.88, 7.539, 2.74], [7.502, 7.276, 5.486], [3.844, 2.075, 6.034], [0.787, 7.204, 2.114], [3.656, 8.177, 0.67], [2.638, 9.377, 3.022], [4.863, 10.243, 9.21], [5.748, 7.982, 3.369], [7.589, 0.098, 10.073], [6.364, 2.887, 8.522], [10.396, 2.034, 4.043], [7.383, 8.676, 8.221], [1.869, 0.145, 7.881], [8.105, 10.271, 4.521], [4.659, 5.275, 9.772], [2.982, 3.832, 8.405], [5.001, 2.406, 0.31], [3.469, 5.912, 2.859]]}}, "run_times": ["r²SCAN response to a field in our DFT code, 4 runs (100 to 102 atoms): 24 to 30 s each on one H100."]}